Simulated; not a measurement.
{"formula": "SiO2", "space_group": "P3_221", "property": "point defect", "of": {"defect": "Na on Si's site"}, "method": {"name": "r²SCAN supercell at one k-point, searched from several starting structures in PBEsol, corrected for its size, and set against HSE06's band edges", "program": "VASP 6.6.1, with our DFT code for the band edges and the permittivity, and pydefect 0.10.1 for the correction", "known_error": "This sort of defect wasn't checked systematically, but donors' levels deeper than 0.1 eV were 0.4 eV from measured ones on average, and anion vacancies' 0.6 eV; formation energies were 0.5 eV off for Schottky and Frenkel pairs, nearly all in halides, and a like calculation of neutral oxygen vacancies was 0.8 eV off."}, "notes": ["Charges from +3 to −3 were calculated, in a supercell of 72 atoms whose images lie 9.8 Å apart. There, at one mean-value k-point, away from Γ, VASP relaxed 40 defect structures with PBEsol, and then, with r²SCAN, the best at each charge that the defect held. A relaxation stops, often at its first step in the second functional, once it is predicted to gain under 4 meV more in the first or 8 meV in the second, and that gain is counted. One that runs out of steps may have up to 50 meV left. The size correction (after Kumagai and Oba) uses a static permittivity of 4.4 to 4.6 by axis.", "The remaining notes are on the crystal's structure and ground state.", "The gap in r²SCAN is typically 20 to 30% too narrow, by our tests."], "caution": "Some of these results are doubtful; see the notes after them.", "structure": {"cell": {"a": 4.923, "c": 5.418}, "sites": [["Si", "3a", 0.4693, 0, "2/3"], ["O", "6c", 0.1448, 0.7315, 0.5483]], "relaxed_in": "r²SCAN", "starting_structure": "a measured one from the Crystallography Open Database"}, "values": {"stable_charges": null, "transition_levels": null, "formation_energy_with_fermi_level_at_valence_band_top_eV": null, "formation_energy_with_fermi_level_in_mid_gap_eV": null}, "ground_state": {"method": "r²SCAN", "program": "our DFT code", "energy_above_hull_meV_per_atom": 0, "magnetic_order": "none"}, "notes_on_the_results": {"notes": ["The band edges are HSE06's, by our DFT code, 7.8 eV apart. Aligned by the mean electrostatic potential, HSE06's valence-band top lies 0.88 eV below r²SCAN's, and its conduction-band bottom 0.30 eV above r²SCAN's, whose gap is 6.60 eV with the supercell's settings. Unless it is said below, a deep level stays put while those edges move, so its depth changes by that edge's shift.", "The defect's levels aren't settled, since at a charge of +3, +1, 0 and −1 the whole cell rearranged. Started from the same rearrangement, the perfect supercell gains nothing that matters in PBEsol, so the rearrangement is the defect's own, and reaches too far for this cell.", "The study goes on without counting those runs of the defect, so none of the numbers below is settled. That leaves no calculated state at a charge of +3 and −1, though one there may be stable. It may lie far lower, so any formation energy below may be far too high, and any charge beyond those that were calculated is a guess. As the Fermi level rises through the gap, the defect's charge goes from +2 to 0, then −2, then −3. (+2/0) lies 2.53 eV above the valence-band top and 5.25 eV below the conduction-band bottom. It takes more than one electron at once (negative U), and there the charge +1 lies 1.27 eV higher. (0/−2) isn't settled: at a charge of −1, a state that holds its hole may be missing. The charge of 0 may not be stable at all, since the state at a charge of −1 may lie lower. (−2/−3) lies 5.40 eV above the valence-band top and 2.38 eV below the conduction-band bottom: its hole traps itself on a single O (one with 1 Na and 1 Si neighbours). That comes from the closed shell's own orbital, counted from the band edge, which avoids the self-interaction that spreads such a carrier. This level moves with that edge, so HSE06's shift is no part of its depth.", "At a charge of −3, it has 4 O at 2.11 to 2.14 Å, where Si had 4 O at 1.61 Å, and lies 0.3 Å off the site, and 4 O atoms have moved 0.6 to 0.8 Å off their sites. At a charge of 0, with three unpaired electrons and 83% of the atoms' spin on four O, it has 4 O at 2.09 to 2.12 Å, where Si had 4 O at 1.61 Å, and lies 0.4 Å off the site, and 2 O atoms have moved 0.7 to 0.8 Å away from the defect's site. At a charge of +2, with one unpaired electron and 78% of the atoms' spin on two O, it has 3 O at 2.10 to 2.28 Å, where Si had 4 O at 1.61 Å (of which 2 O are now 3.09 to 3.30 Å away), and lies 2.1 Å off the site, and one O atom has moved 1.7 Å off its site, and two O have formed a bond of 1.22 Å. At a charge of −2 the defect has the trapped hole. 88% of its orbital is on one O. The O's bond to Si, of 1.54 Å, lengthens by 0.09 Å, and its bond to Na, of 2.11 Å, lengthens by 0.06 Å. The angle between those two bonds opens from 118° to 127°.", "Formation energy, not settled: 5.95 eV with the Fermi level in mid-gap (3.30 eV at the valence-band top and −4.21 eV at the conduction-band bottom), under the conditions of growth that favour the defect most, with chemical potentials, counted from the elements at 0 K, of −2.66 eV for Na and −6.86 eV for Si, in equilibrium with O₂ gas at 1000 K and 1 bar and solid Na₂Si₂O₅ from the Materials Project. Where the energy is below zero, the defect would form until it had moved the Fermi level.", "At a charge of −2 the defect can capture an electron from the conduction-band bottom, which frees 2.38 eV. Its luminescence isn't settled, since its levels aren't, so these numbers are only for information. The atoms then move, by 2.5 amu^½ Å in mass-weighted distance, and give 1.44 eV to phonons, so the emission peaks at 0.94 eV. Of that relaxation, 0.51 eV is the correction for the cell's size, mostly for the ions' polarisation beyond it. The motion and its forces are only those within the cell. By the forces that set off that motion, the phonons' mean energy is 94 meV, and so the Huang–Rhys factor is 15. That makes the band 0.87 eV wide at half its height in the cold, and 0.89 eV at 300 K. The two states' parabolas cross 0.15 eV up, which is the classical barrier to capture without light. Any error in HSE06's gap passes into these energies.", "At a charge of +3, +2, +1, 0 and −1 at least one starting structure didn't settle, or rearranged the whole cell, and is left out.", "These further numbers aren't settled. States at a charge of +3, +1, 0 and −1 aren't counted, since the whole cell rearranged. If they are counted, then by r²SCAN's own states, at +3, +2, +1, 0, −1, −2 and −3, without the trapped one, (+3/+1) lies 1.55 eV above the valence-band top, (+1/−1) lies 2.79 eV above the valence-band top, (−1/−2) lies 3.40 eV below the conduction-band bottom and the uncounted state at a charge of 0 misses being stable by 1.21 eV.", "Each charge's spin was chosen at a k-point that splits degenerate levels, and in PBEsol unless another came close there, so a higher one may be the true one. At a charge of +2 it has moved so far that it is really an interstitial beside a vacancy. Only the nearest neighbours are listed, so longer bonds may be left out.", "No functional gave this defect settled charges or levels, so there are none to compare."]}, "run_times": {"this_property": ["Our DFT code, r²SCAN single point (9 atoms, 5×5×5 k-mesh): 3 s on 4 vCPUs (AMD EPYC).", "Our DFT code, HSE06 single point with band energies (9 atoms, 4×4×4 k-mesh, bands at 3 k-points): 11 s on 16 vCPUs (AMD EPYC).", "Our DFT code, r²SCAN single point with band energies (9 atoms, 180 k-points, bands at 4 k-points): 4 s on 4 vCPUs (AMD EPYC).", "Our DFT code, r²SCAN DFPT Γ-point phonons, permittivity and Born charges with their ground state (9 atoms, 5×5×5 k-mesh, further k-points of its own for the field's response): 11 s on 16 vCPUs (AMD EPYC).", "pydefect, finite-size charge corrections, 61 runs: 2 to 3 s each on 4 vCPUs, summing to 2.2 min.", "Its runs, timed or not, include those on the perfect crystal, and any on an element, but not those behind its hull of competing phases."]}}